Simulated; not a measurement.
{"formula": "Ca4CuAu", "space_group": "C2/c", "property": "Mössbauer parameters", "of": {"nucleus": "197Au"}, "method": {"name": "r²SCAN", "program": "dft", "known_error": "Those of linear gold(I) were 11 to 38% too small, and those of square-planar gold(III) up to 1.9 mm/s off, most of all where the measured one is near zero."}, "notes": ["Spin–orbit coupling is left out, which can move the gradients at and beside Au. In our tests it moved some heavy elements' by next to nothing, and Bi's in Bi₂Se₃ by over half.", "The line was fitted to shifts from −1.47 to +2.45 mm/s, so one outside that range may be further off."], "values": {"sites": {"Au": {"isomer_shift_mm_per_s": null, "quadrupole_splitting_mm_per_s": -1.48, "Vzz_1e21_V_per_m2": -13.9, "asymmetry": 0.14, "Vzz_axis": "at 61° to its shortest bond (to Ca)"}}}, "structure": {"cell": {"a": 8.6, "b": 12.587, "c": 6.811, "beta": 105.54}, "sites": [["Ca", "8f", 0.0966, 0.1797, 0.0323], ["Ca", "8f", 0.1913, 0.4287, 0.4471], ["Cu", "4e", 0, 0.9999, 0.25], ["Au", "4e", 0, 0.6293, 0.25]], "relaxed_in": "r²SCAN", "starting_structure": "a calculated one from the Alexandria database"}, "ground_state": {"method": "r²SCAN", "program": "dft", "energy_above_hull_meV_per_atom": 78, "magnetic_order": "none"}, "notes_on_the_results": {"notes": ["The parameters are for atoms at rest. Velocities are for the γ ray of 77.3 keV. The splitting has the sign of eQVzz, for the ground level's tabulated quadrupole moment Q of +547 mb (Stone, IAEA, INDC(NDS)-0833, 2021).", "At Au the isomer shift comes out as +6.95 mm/s.", "By Löwdin's projections in the DFT code, Au's d orbitals hold 9.69 electrons, and dxy + dx²−y² − (dxz + dyz)/2 − dz² is −0.01, with z along the axis of Vzz. These counts move charge from anions to cations, so they compare only between sites with like neighbours, and to about 0.03 electron. A positive imbalance makes Vzz more positive, but uneven p orbitals, which aren't counted, often outweigh it.", "The isomer shift is against a source in Pt, from the density at the nucleus by a straight line that is fitted to the measured shifts of 12 sites. It misses those by nearly a fifth of their range, so the shift isn't given as a value."]}, "run_times": {"this_property": ["r²SCAN single point with electric field gradients (12 atoms, 576 k-points): 49 s on 16 vCPUs (Intel Xeon).", "r²SCAN single point with electric field gradients on a coarser k-mesh as a check (12 atoms, 270 k-points): 1.7 min on 4 vCPUs (Intel Xeon).", "r²SCAN single point (12 atoms, 270 k-points): 33 s on 16 vCPUs (Intel Xeon).", "Together these used 29 vCPU-minutes."]}}